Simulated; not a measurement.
{"formula": "WB3", "space_group": "P6_3/mmc", "property": "surface energy and work function", "of": {"face": "(1 0 -1 0)", "termination": "WB4, with W2B4 at 1.50 Å beneath it as cut"}, "method": {"name": "r²SCAN on a slab", "program": "dft", "known_error": "In our r²SCAN tests, work functions were 0.2 eV too low on average and up to 0.7 (37 faces of 16 crystals), and five elements' mean surface energies within 21% of measurement; compounds' are untested."}, "notes": ["The surface stress is rough: in our test on one face of a metal, it went from 0.8 to 1.9 N/m with the mesh and the thickness.", "The cut breaks 24.5 W–B (2.33 Å), 12.3 B–B (1.71 Å) and 6.1 W–W (2.99 Å) bonds per nm², for the two new faces together.", "The slab is bare and stoichiometric. A learned potential (PET-OMat) chose its cut and starting positions, from which r²SCAN relaxed it. A reconstruction may have been missed, and no other thickness was tried.", "The values leave out spin–orbit coupling."], "structure": {"cell": {"a": 5.181, "c": 6.299}, "sites": [["W", "2b", 0, 0, 0.25], ["W", "2c", "1/3", "2/3", 0.25], ["B", "12i", 0.3347, 0, 0]], "relaxed_in": "r²SCAN", "starting_structure": "a calculated one from the Open Quantum Materials Database", "slab": {"atoms": 48, "thickness_A": 13.5, "surface_cell": {"a": 5.18, "b": 6.3, "gamma": 90.0}}}, "values": {"surface_energy_J_per_m2": 3.63, "work_function_eV": 5.79, "tensile_surface_stress_averaged_over_directions_N_per_m": 1.8, "outer_atoms_move_out_from_slab_middle_A": {"W": -0.09, "B": 0.01}}, "ground_state": {"method": "r²SCAN", "program": "dft", "energy_above_hull_meV_per_atom": 11, "magnetic_order": "none"}, "notes_on_the_results": {"notes": ["The remaining notes are on the crystal's structure and ground state.", "The crystal lies 11 meV per atom above another structure of this formula, one built by analogy with a form of MoB₃, in space group R-3m."]}, "run_times": {"this_property": ["The learned potential PET-OMat, first guess at the structure, which DFT may not use (16 atoms): 8 s on 4 vCPUs (AMD EPYC).", "The learned potential PET-OMat, screening and relaxations of candidate slabs, 4 runs: from 43 s (at most 112 atoms, 1 face) to 5.2 min (at most 112 atoms, 12 faces) on 16 vCPUs, summing to 9.3 min.", "r²SCAN relaxation in a fixed cell, 5 runs (cell with vacuum): from 10 s (32 atoms, 49 k-points, 5 steps) to 74 s (64 atoms, 35 k-points, 8 steps) on 16 vCPUs, summing to 3.0 min.", "r²SCAN single point, 9 runs: from 4 s (16 atoms, 11×11×11 k-mesh) to 55 s (96 atoms, 49 k-points, cell with vacuum) on 16 vCPUs, summing to 4.1 min.", "Together these used 4.4 vCPU-hours.", "These runs were for 5 cuts of its faces together."]}}